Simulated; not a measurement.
{"formula": "Co2CrAl", "space_group": "Fm-3m", "property": "surface energy and work function", "of": {"face": "(1 1 1)", "terminations": ["half a plane of Co, with Cr at 0.82 Å beneath it as cut", "half a plane of Co, with Al at 0.82 Å beneath it as cut"]}, "method": {"name": "r²SCAN on a slab", "program": "dft", "known_error": "In our r²SCAN tests on four faces of Fe and Ni, work functions were 0.25 to 1.0 eV too low, and Fe's mean surface energy matched measurement; other magnets' are untested."}, "notes": ["Those differ slightly, which adds to the error of any difference between the runs, and can by itself fail a check.", "The surface stress is rough: in our test on one face of a metal, it went from 0.8 to 1.9 N/m with the mesh and the thickness.", "The moments are sizes, for each element's outermost atoms, however deep those lie. Each is within a sphere whose radius is about 0.4 of its atom's shortest bond, so a change in that bond at the face changes the value by that alone.", "The cut leaves half of one plane on each side, and a face that ends in a whole plane can have very different values.", "The cut breaks 21.6 Co–Al (2.45 Å), 21.6 Co–Co (2.83 Å), 21.6 Co–Cr (2.45 Å) and 21.6 Cr–Al (2.83 Å) bonds per nm², for the two new faces together.", "The slab's two sides differ, so its energy and stress are their means, and any pair of numbers is in the order of the terminations.", "The slab is bare and stoichiometric. A learned potential (PET-OMat) chose its cut and starting positions, from which r²SCAN relaxed it, with its middle held. A reconstruction may have been missed, and no other thickness was tried.", "The remaining notes are on the crystal's structure and ground state.", "r²SCAN puts the magnetic metals Cr, Fe and Co too low in energy beside many of their compounds, so one that has been made can seem unstable, most of all where that element is among its competing phases.", "r²SCAN can give a metal moments that are too large, or that the real one lacks, and can choose the wrong order."], "caution": "Some of these results are doubtful; see the notes after them.", "values": {"mean_surface_energy_J_per_m2": 2.93, "work_function_eV": [4.08, 3.88], "mean_tensile_surface_stress_averaged_over_directions_N_per_m": 0.4, "outer_atoms_move_out_from_slab_middle_A": [{"Co": -0.06}, {"Co": -0.27}], "moment_within_spheres_of_topmost_atoms_μB": [{"Co": 1.52, "Cr": {"least": 2.42, "greatest": 3.05}}, {"Co": 1.77, "Cr": {"least": 0.95, "greatest": 1.74}}], "their_moment_within_spheres_in_the_crystal_μB": [{"Co": 0.9, "Cr": 1.53}, {"Co": 0.9, "Cr": 1.53}]}, "structure": {"cell": {"a": 5.665}, "sites": [["Co", "8c", 0.25, 0.25, 0.25], ["Cr", "4a", 0, 0, 0], ["Al", "4b", 0.5, 0.5, 0.5]], "relaxed_in": "r²SCAN", "starting_structure": "a calculated one from the Materials Project", "slab": {"atoms": 32, "thickness_A": 13.1, "surface_cell": {"a": 4.01, "b": 6.94, "gamma": 90.0}}}, "ground_state": {"method": "r²SCAN", "program": "dft", "energy_above_hull_meV_per_atom": 74, "magnetic_order": "ferromagnetic"}, "notes_on_the_results": {"notes": ["The slab was started in the crystal's magnetic order, and no other was tried, but the spins of some Co atoms near a face turned over.", "Another cut of this face gives 2.84 J/m², as the mean of its two sides.", "Another cut of this face gives 3.01 J/m²."]}, "run_times": {"this_property": ["The learned potential PET-OMat, first guess at the structure, which DFT may not use (4 atoms): 8 s on 4 vCPUs (AMD EPYC).", "The learned potential PET-OMat, screening and relaxations of candidate slabs, 3 runs (at most 96 atoms): from 18 s (1 face) to 72 s (7 faces) on 16 vCPUs (AMD EPYC), summing to 1.8 min.", "r²SCAN relaxation in a fixed cell (24 atoms, 63 k-points, spin-polarised, cell with vacuum, 6 steps): 59 s on 16 vCPUs (AMD EPYC).", "r²SCAN single point, 6 runs (spin-polarised): from 32 s (16 atoms, 196 k-points, cell with vacuum) to 3.1 min (32 atoms, 112 k-points, cell with vacuum) on 16 vCPUs (AMD EPYC), summing to 7.9 min.", "r²SCAN single point, 3 runs (4 atoms, spin-polarised): from 77 s (3,920 k-points) to 2.4 min (4,620 k-points) on 4 vCPUs (AMD EPYC), summing to 5.2 min.", "r²SCAN relaxation in a fixed cell, with its SCF unconverged, 3 runs (spin-polarised, cell with vacuum): from 3.6 min (16 atoms, 81 k-points, 2 steps) to 23 min (32 atoms, 54 k-points) on 16 vCPUs, summing to 34 min.", "r²SCAN relaxation in a fixed cell, 2 runs (16 atoms, 81 k-points, spin-polarised, cell with vacuum): 2.7 min (5 steps) and 12 min (6 steps) on 16 vCPUs (AMD EPYC).", "r²SCAN relaxation in a fixed cell, 2 runs (32 atoms, 54 k-points, spin-polarised, cell with vacuum): 35 min (5 steps) and 87 min (9 steps) on 32 vCPUs (AMD EPYC).", "Together these used 81 vCPU-hours.", "These runs were for 5 cuts of its faces together."]}}